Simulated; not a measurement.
{"formula": "Sr5Cd4In", "space_group": "P4/mmm", "property": "orbital make-up of the electronic states", "method": {"name": "r²SCAN, with Löwdin's projections of the states", "program": "our DFT code", "known_error": "In our tests on 61 crystals, our DFT code and VASP agreed within 0.05 eV on a centre and 1 point on a share nine times in ten, but another choice of orbitals often changes a share by 10 to 60% of itself, and typically moves a centre by 0.1 eV, or by 0.3 for an early metal's d and 0.7 for a metal's p."}, "notes": ["Our DFT code projects the states on free atoms' orbitals, made orthogonal by Löwdin's method, and our own script averages over energy, so counts and shares are approximate.", "A shell's centre is the mean energy of the middle 80% of its filled states, over all its element's atoms, and its marks are the means around their 10% and 90% points. Its count includes its share of the bonds, so a formally empty shell has one too.", "In our tests against measurement (in arXiv:1505.05245 and arXiv:2007.11150), r²SCAN put the d states of Zn and Cd 1.6 to 3.2 eV too high.", "Energies are from the Fermi level, and states are counted down to −17 eV. A shell may have gaps between its marks, so its centre is a mean and needn't be a level. Weight in a distant band can pull a mark far out, and the centre too.", "Densities of states are of both spins, and are converged to about 5%, except beside narrow peaks and in dips. Those at the Fermi level are averaged over about 0.1 eV, so beside a steep edge they take in its tail.", "The rest of the states lies in shells that aren't named, such as most elements' outer s, or in no orbital, as between the atoms. Most metals' empty p shells aren't projected on, so their neighbours' counts and shares take in part of that weight.", "The empty d shell of Sr is projected on for the shares, and not for the counts.", "The d shell of Sr is wide enough to take in part of the neighbours' states, so its weight at the Fermi level can be too high.", "These states are calculated without spin–orbit coupling, which would split In 5p."], "structure": {"cell": {"a": 4.036, "c": 20.304}, "sites": [["Sr", "1a", 0, 0, 0], ["Sr", "2g", 0, 0, 0.2], ["Sr", "2g", 0, 0, 0.3995], ["Cd", "2h", 0.5, 0.5, 0.0989], ["Cd", "2h", 0.5, 0.5, 0.3002], ["In", "1d", 0.5, 0.5, 0.5]], "relaxed_in": "r²SCAN", "starting_structure": "a calculated one, made by putting other elements into a structure from the Materials Project or the Crystallography Open Database and relaxing it with the learned potential PET-OMat"}, "values": {"filled_shells": {"Cd 4d": {"electrons_per_atom": 10.0, "centre_eV": -8.94, "lower_mark_eV": -9.0, "upper_mark_eV": -8.8}, "In 5s": {"electrons_per_atom": 1.7, "centre_eV": -5.07, "lower_mark_eV": -6.1, "upper_mark_eV": -2.7}, "In 5p": {"electrons_per_atom": 2.9, "centre_eV": -1.11, "lower_mark_eV": -3.1, "upper_mark_eV": -0.3}}, "states_at_the_fermi_level_per_eV_per_atom": 0.67, "mean_states_per_eV_per_atom_in_ranges_from_the_fermi_level": {"−1.5 to 0 eV": 0.63, "−0.3 to 0 eV": 0.66, "0 to 0.3 eV": 0.64, "0 to 1.5 eV": 0.55}, "shares_at_the_fermi_level_percent": {"Sr 4d": 54, "In 5p": 10, "In 5s": 1, "the rest": 36}, "states_at_the_fermi_level_per_eV_per_atom_of_its_element": {"Sr 4d": 0.72, "Cd 4d": 0.006, "In 5s": 0.039, "In 5p": 0.66}}, "ground_state": {"method": "r²SCAN", "program": "our DFT code", "energy_above_hull_meV_per_atom": 5, "magnetic_order": "none"}, "notes_on_the_results": {"notes": ["Within 1.5 eV of the Fermi level the density of states, per eV and atom and averaged over about 0.1 eV, is highest (0.96) at −0.55 eV. It stays above half of that from −1.03 to +1.03 eV. Within 1.5 eV of the Fermi level it is lowest (0.30) at the lower end of that range."]}, "run_times": {"this_property": ["Our DFT code, r²SCAN single point with density of states, 2 runs (10 atoms, 243 k-points, 1,024-point k-mesh for the density of states): 26 to 57 s each on 16 vCPUs (Intel Xeon).", "Of these, the runs added for the analysis of the shells (methods run: r²SCAN) used 6.9 vCPU-minutes.", "Of these, the runs added for the analysis of the Fermi level (methods run: r²SCAN) used 15 vCPU-minutes.", "A calculation may also rest on runs that weren't added for it."]}}